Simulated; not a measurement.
{"formula": "NaH3Se2O6", "space_group": "P2_1/c", "property": "band gap under pressure", "method": {"name": "r²SCAN, from cells of slightly less and more volume with the shape and atoms relaxed, at 0 K", "program": "dft", "known_error": "In our tests of r²SCAN on nine mostly stiff crystals without moments, the gap's dE/d ln V was on average 1.0 eV from the measured one and its dE/dP 7 meV per GPa, though a soft crystal's error per GPa can be many times that."}, "notes": ["The remaining notes are on the crystal's structure and ground state.", "The gap in r²SCAN is typically 20 to 30% too narrow, by our tests."], "caution": "Some of these results are doubtful; see the notes after them.", "values": {"gap_slope_with_pressure_meV_per_GPa": -37.8, "gap_slope_with_log_volume_eV": 0.74, "least_direct_gap_slope_with_log_volume_eV": 0.08, "hydrostatic_bulk_modulus_GPa": 19.5}, "structure": {"cell": {"a": 5.804, "b": 4.853, "c": 11.564, "beta": 118.19}, "sites": [["Na", "2a", 0, 0, 0], ["H", "2b", 0.5, 0, 0], ["H", "4e", 0.2774, 0.0424, 0.6653], ["Se", "4e", 0.3274, 0.6195, 0.832], ["O", "4e", 0.1463, 0.7089, 0.1936], ["O", "4e", 0.332, 0.6741, 0.4531], ["O", "4e", 0.3519, 0.2099, 0.6415]], "relaxed_in": "r²SCAN", "starting_structure": "a calculated one from the Materials Cloud three-dimensional crystals database, as copied in the data set Massive Atomic Diversity"}, "ground_state": {"method": "r²SCAN", "program": "dft", "energy_above_hull_meV_per_atom": 0, "band_gap_eV": 4.75, "magnetic_order": "none"}, "notes_on_the_results": {"notes": ["With 2% less and more volume (steps of 0.02 in ln V), and the shape and atoms relaxed, the pressure changes by +0.42 and −0.36 GPa, which is a bulk modulus of 19.5 GPa. Each 1% of volume changes a by 0.15%, b by 0.73% and c by 0.03%, and the angles too.", "The r²SCAN gap changes by −12 meV when squeezed and by +18 meV when stretched, so dE/d ln V is 0.74 eV and dE/dP is −37.8 meV per GPa.", "The least direct gap changes by +2 meV when squeezed and by +5 meV when stretched, so its dE/d ln V is 0.08 eV and its dE/dP is −4.2 meV per GPa. The two sides differ, so that slope is rough.", "A slope of under 1 eV in the volume is within the method's error, so even its sign is unsure."]}, "run_times": {"this_property": ["r²SCAN relaxation in a fixed cell, 7 runs (24 atoms, 128 k-points): from 17 s (2 steps) to 40 s (6 steps) on 16 vCPUs (AMD EPYC), summing to 3.3 min.", "r²SCAN single point with band energies, 3 runs (24 atoms, 36 k-points): from 8 s (bands at 45 k-points) to 10 s (bands at 46 k-points) on 16 vCPUs (AMD EPYC), summing to 28 s.", "Together these used 60 vCPU-minutes."]}}